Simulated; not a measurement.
{"material": "amorphous AlHoO₃ on monolayer MoSe₂", "family": "amorphous insulators on monolayer channels", "design": {"channel": "MoSe2", "host": "Al", "guest": "Ho", "share": 0.5, "nitrogen": 0}, "what": "one periodic stack of amorphous AlHoO₃ and monolayer MoSe₂, with two interfaces", "formula": "Al26Ho26Mo12H8O82Se24", "method": "A stack is periodic, with one perfect trigonal prismatic sheet of 12 formula units between the two faces of a film of the insulator. The film was melted and quenched alone by the learned potential PET-MAD, with every mass set to 25 u, and four hydrogens on each face, which extra anions balance (two H₂O in an oxide). Restraints kept it within 21 Å, the anions apart, and each hydrogen on an anion near its face. That potential, with D3's dispersion, laid the sheet on the film and set the stack's height. Then r²SCAN+rVV10 relaxed its atoms for up to about eight steps at Γ, and r²SCAN at one other k-point lined up the sheet and the film's middle by the potentials at their atoms. The insulator's edges are medians over 6 cells of the glass alone, which PET-MAD quenched and r²SCAN relaxed. They are from PBE0 with 1/ε∞ of exact exchange, in one snapshot of PET-MAD's zero-point and 300 K vibrations. The sheet is cut from the 2H crystal, as r²SCAN+rVV10 relaxes that. Its edges are the free sheet's in HSE06, each moved as spin–orbit coupling moves r²SCAN's. The code is our DFT code, but for the crystal, the spin–orbit shifts and the glass's ε∞, which are VASP's.", "check_against_measurements": {"summary": "This method failed its check, against 20 barriers for holes by photoemission on MoS₂ and WS₂ of one or more layers. A change of insulator was 1.31 eV off (root mean square), where 0.5 was allowed and predicting no change gives 1.28. The values were 1.0 eV off, and the worst, one each of TiO₂ and ZnO, 2.5 eV. Three changes of channel on silica were 0.95 eV off, against 0.57. Six conduction edges by internal photoemission were from 0.4 eV too low to 1.4 eV too high. These figures are from before hydrogen was tethered to the anions in the melt. The channel's gap, which the barrier for electrons subtracts, is unchecked, as are the density, the permittivity and the bonds.", "properties": {}}, "known_limit": "Where our DFT code holds a lanthanide's 4f shell in the core, it uses pslibrary's PAW files with an added f projector. That projector was set by agreement with VASP, so a repeat in VASP isn't wholly independent.", "caveats": ["The barriers rest on the dipoles of the film's faces, which the potential and the assumed amount of hydrogen set, and the standard errors leave that out. The potential feels no long-range field, and nothing keeps a film unpolarised. So a stack's barriers are for the film's middle, between faces whose own can differ by 2 eV. An insulator that is grown on a sheet may meet it quite differently, and its screening of the sheet's gap isn't included.", "A stack has a gap if r²SCAN gives it over 0.3 eV at its one k-point. The others are averaged in, and the mean is unsound if they are the majority.", "The learned potential treated Ho as Y. DFT has Ho with its 4f shell in the core, so the edges leave out any 4f levels.", "By our own rule, a cell is partly crystallised if its cations' strongest Bragg peak is over half a perfect crystal's. Glassy ones have 0.15 to 0.4 of it, and some lie between.", "The hybrid's gaps of these glasses can miss those of real films by about 2 eV either way. Silica's is 9.9 eV against a measured 8.9 (Afanas'ev and Stesmans, 2000).", "The quick quench leaves defects in some films, such as molecules of water, or silicon with under four anions."], "this_stack": {"electron_barrier_ev": 2.236, "hole_barrier_ev": 2.335, "r2scan_gap_at_one_k_point_ev": 1.978}, "mean_of_all_stacks": {"electron_barrier_ev": 2.494, "hole_barrier_ev": 2.077, "percent_with_a_gap": 100.0}, "partly_crystallised": false, "strongest_bragg_peak_of_the_cations": 0.214, "closest_pair_across_without_hydrogen": {"atoms": "Se–O", "angstrom": 3.02}, "hydrogens_on_no_anion": 0, "oxygens_with_two_or_more_hydrogens": 0, "quench_ps": 14.7, "structure_from_learned_potential": {"lattice_angstrom": [[11.46, 0.0, 0.0], [-5.73, 9.924, 0.0], [0.0, 0.0, 24.704]], "sites_fractional": [["Mo", 0.1687, 0.654, 0.0627], ["Se", 0.8379, 0.3208, 0.9944], ["Se", 0.8365, 0.3229, 0.129], ["Mo", 0.3369, 0.9887, 0.0621], ["Se", 0.005, 0.6554, 0.9939], ["Se", 0.0009, 0.6549, 0.1287], ["Mo", 0.1696, 0.1558, 0.0618], ["Se", 0.836, 0.8222, 0.9941], ["Se", 0.8343, 0.8191, 0.1274], ["Mo", 0.3354, 0.4874, 0.0632], ["Se", 0.0025, 0.1556, 0.995], ["Se", 0.0023, 0.1537, 0.1292], ["Mo", 0.5039, 0.8239, 0.0629], ["Se", 0.17, 0.488, 0.9966], ["Se", 0.1692, 0.4881, 0.1302], ["Mo", 0.5027, 0.3221, 0.0614], ["Se", 0.1705, 0.9892, 0.9944], ["Se", 0.1687, 0.9879, 0.1283], ["Mo", 0.6691, 0.6538, 0.0607], ["Se", 0.336, 0.3232, 0.995], ["Se", 0.3363, 0.3205, 0.1294], ["Mo", 0.8353, 0.9888, 0.0618], ["Se", 0.5, 0.6556, 0.9966], ["Se", 0.5044, 0.656, 0.1286], ["Mo", 0.6709, 0.156, 0.0621], ["Se", 0.3357, 0.8193, 0.9966], ["Se", 0.3358, 0.8221, 0.1291], ["Mo", 0.838, 0.4879, 0.0603], ["Se", 0.5047, 0.1567, 0.9956], ["Se", 0.5032, 0.156, 0.1286], ["Mo", 0.0028, 0.8208, 0.061], ["Se", 0.6695, 0.4875, 0.9934], ["Se", 0.672, 0.4875, 0.1263], ["Mo", 0.0029, 0.3215, 0.0626], ["Se", 0.669, 0.9889, 0.9946], ["Se", 0.6705, 0.9901, 0.1297], ["O", 0.5688, 0.4183, 0.6991], ["Al", 0.8748, 0.9682, 0.2836], ["Ho", 0.5172, 0.5835, 0.6803], ["O", 0.7598, 0.4075, 0.4138], ["O", 0.9396, 0.4467, 0.512], ["Ho", 0.9025, 0.8847, 0.4189], ["Ho", 0.944, 0.3189, 0.5899], ["Ho", 0.4696, 0.4426, 0.8375], ["O", 0.6084, 0.3694, 0.8116], ["O", 0.3257, 0.8376, 0.6425], ["O", 0.7159, 0.1307, 0.4684], ["Ho", 0.8966, 0.2709, 0.7653], ["O", 0.2531, 0.1512, 0.4782], ["O", 0.3119, 0.5651, 0.4845], ["O", 0.2863, 0.2499, 0.8601], ["Al", 0.4033, 0.9018, 0.2989], ["O", 0.2218, 0.1962, 0.59], ["O", 0.091, 0.4821, 0.7408], ["Ho", 0.796, 0.9293, 0.6454], ["O", 0.4225, 0.979, 0.2367], ["O", 0.3145, 0.907, 0.4676], ["O", 0.1742, 0.1355, 0.7658], ["O", 0.5553, 0.9019, 0.3155], ["Al", 0.3669, 0.9029, 0.5745], ["O", 0.4, 0.014, 0.3494], ["O", 0.9141, 0.342, 0.6744], ["O", 0.5851, 0.8714, 0.686], ["O", 0.4544, 0.4226, 0.4741], ["Al", 0.7524, 0.7381, 0.5476], ["O", 0.2396, 0.0607, 0.2832], ["O", 0.7664, 0.9907, 0.3824], ["Al", 0.3223, 0.1311, 0.6087], ["Ho", 0.4852, 0.9517, 0.822], ["Al", 0.9567, 0.5055, 0.6998], ["Ho", 0.9812, 0.6661, 0.501], ["O", 0.4919, 0.8275, 0.4634], ["O", 0.8377, 0.4415, 0.7569], ["Al", 0.5982, 0.7404, 0.8221], ["Ho", 0.7116, 0.3156, 0.4921], ["O", 0.8492, 0.6078, 0.834], ["O", 0.2855, 0.7374, 0.3139], ["O", 0.0966, 0.3056, 0.5298], ["O", 0.9457, 0.2919, 0.4057], ["Ho", 0.7526, 0.5872, 0.7441], ["Ho", 0.0929, 0.4353, 0.4661], ["O", 0.5774, 0.6125, 0.7744], ["Ho", 0.6574, 0.4465, 0.6133], ["O", 0.0222, 0.7662, 0.2981], ["O", 0.5078, 0.1963, 0.4595], ["O", 0.1564, 0.7732, 0.8105], ["Al", 0.8364, 0.3355, 0.3708], ["O", 0.6471, 0.1157, 0.7744], ["O", 0.008, 0.9963, 0.6798], ["Al", 0.1772, 0.4587, 0.6846], ["O", 0.7305, 0.8954, 0.8077], ["O", 0.6999, 0.1801, 0.3531], ["Al", 0.4098, 0.786, 0.6888], ["O", 0.3874, 0.9964, 0.8892], ["Al", 0.8247, 0.552, 0.3733], ["O", 0.5049, 0.2738, 0.2812], ["O", 0.0981, 0.5021, 0.8686], ["O", 0.285, 0.738, 0.5511], ["Al", 0.2317, 0.9905, 0.4931], ["O", 0.9073, 0.0505, 0.471], ["O", 0.2931, 0.4417, 0.8003], ["O", 0.2803, 0.9935, 0.5642], ["O", 0.0081, 0.1982, 0.8106], ["Ho", 0.5107, 0.4635, 0.3126], ["O", 0.0954, 0.68, 0.6826], ["Al", 0.1691, 0.6753, 0.6143], ["O", 0.7401, 0.7133, 0.6732], ["O", 0.2884, 0.0935, 0.6782], ["Ho", 0.5281, 0.2223, 0.7374], ["Ho", 0.8214, 0.6934, 0.2538], ["Ho", 0.2405, 0.0458, 0.8498], ["O", 0.9035, 0.8664, 0.5793], ["Ho", 0.0357, 0.0781, 0.5402], ["O", 0.5405, 0.0085, 0.5666], ["Al", 0.3788, 0.1466, 0.3231], ["Al", 0.4029, 0.2645, 0.4431], ["Al", 0.3113, 0.7349, 0.4804], ["O", 0.9356, 0.4975, 0.3421], ["O", 0.6455, 0.7904, 0.5786], ["O", 0.6006, 0.6382, 0.8783], ["Al", 0.9964, 0.7567, 0.8174], ["O", 0.0249, 0.9122, 0.8433], ["Al", 0.5637, 0.7503, 0.3123], ["O", 0.7693, 0.5921, 0.5439], ["Ho", 0.5097, 0.024, 0.4231], ["O", 0.7253, 0.7741, 0.4795], ["O", 0.8279, 0.0763, 0.7155], ["Ho", 0.5159, 0.6364, 0.451], ["O", 0.7261, 0.8051, 0.2868], ["O", 0.4891, 0.4923, 0.6012], ["Ho", 0.1149, 0.6956, 0.3567], ["O", 0.9637, 0.7829, 0.7471], ["O", 0.4372, 0.6177, 0.2716], ["O", 0.8522, 0.0886, 0.5814], ["O", 0.6056, 0.5434, 0.2324], ["O", 0.9608, 0.9193, 0.2374], ["O", 0.3696, 0.8288, 0.7501], ["O", 0.0557, 0.7142, 0.5819], ["O", 0.4953, 0.2283, 0.6013], ["Ho", 0.9558, 0.7655, 0.6471], ["Ho", 0.9328, 0.9863, 0.7769], ["Al", 0.6601, 0.0367, 0.7147], ["O", 0.8402, 0.5468, 0.6648], ["O", 0.3428, 0.611, 0.6909], ["Al", 0.1648, 0.1488, 0.6929], ["Ho", 0.2162, 0.8809, 0.7302], ["Al", 0.1827, 0.2681, 0.8086], ["O", 0.8328, 0.09, 0.2748], ["O", 0.3954, 0.2718, 0.3711], ["O", 0.8404, 0.3326, 0.8528], ["O", 0.4512, 0.7483, 0.8369], ["Al", 0.5979, 0.1542, 0.6064], ["O", 0.1487, 0.649, 0.4451], ["Ho", 0.3201, 0.3951, 0.546], ["Al", 0.7163, 0.0506, 0.3246], ["Al", 0.8427, 0.1246, 0.4279], ["O", 0.7369, 0.2968, 0.5804], ["Al", 0.7834, 0.4344, 0.8256], ["O", 0.1841, 0.3109, 0.6846], ["O", 0.9222, 0.695, 0.4119], ["O", 0.373, 0.0539, 0.7841], ["O", 0.7241, 0.5614, 0.3248], ["O", 0.5968, 0.1217, 0.6747], ["O", 0.1416, 0.5076, 0.6196], ["Ho", 0.6803, 0.9485, 0.5215], ["O", 0.0541, 0.8985, 0.4854], ["Ho", 0.2386, 0.6115, 0.8052], ["Al", 0.0776, 0.9385, 0.2892], ["O", 0.539, 0.6414, 0.3672], ["O", 0.9832, 0.9732, 0.3388], ["H", 0.5224, 0.2511, 0.2459], ["H", 0.5535, 0.5742, 0.2126], ["H", 0.3518, 0.9999, 0.2304], ["H", 0.3542, 0.6196, 0.2776], ["H", 0.1225, 0.4704, 0.9003], ["H", 0.3751, 0.9547, 0.9243], ["H", 0.9354, 0.3897, 0.8659], ["H", 0.5976, 0.6664, 0.9147]]}, "structure_after_r2scan": {"lattice_angstrom": [[11.46, 0.0, 0.0], [-5.73, 9.924, 0.0], [0.0, 0.0, 24.704]], "sites_fractional": [["Mo", 0.1597, 0.6076, 0.0649], ["Se", 0.8258, 0.2723, 0.9976], ["Se", 0.8265, 0.2752, 0.133], ["Mo", 0.326, 0.9409, 0.0657], ["Se", 0.9934, 0.6079, 0.9973], ["Se", 0.992, 0.6062, 0.1322], ["Mo", 0.1583, 0.1068, 0.066], ["Se", 0.8261, 0.7745, 0.9981], ["Se", 0.8237, 0.7699, 0.1322], ["Mo", 0.3233, 0.4382, 0.0653], ["Se", 0.9914, 0.1059, 0.9985], ["Se", 0.9919, 0.1073, 0.1334], ["Mo", 0.4919, 0.776, 0.0651], ["Se", 0.1578, 0.439, 0.9982], ["Se", 0.1585, 0.4404, 0.1328], ["Mo", 0.4926, 0.2746, 0.0651], ["Se", 0.159, 0.9412, 0.9983], ["Se", 0.1591, 0.9401, 0.1331], ["Mo", 0.6588, 0.6055, 0.0645], ["Se", 0.3244, 0.2723, 0.9982], ["Se", 0.3258, 0.2737, 0.1332], ["Mo", 0.8253, 0.9401, 0.0662], ["Se", 0.4897, 0.6065, 0.9991], ["Se", 0.4909, 0.6075, 0.1306], ["Mo", 0.6607, 0.1079, 0.0661], ["Se", 0.3256, 0.7748, 0.9976], ["Se", 0.3253, 0.7741, 0.1328], ["Mo", 0.8262, 0.4398, 0.0641], ["Se", 0.4954, 0.1091, 0.9994], ["Se", 0.4932, 0.1087, 0.1328], ["Mo", 0.9926, 0.7736, 0.0652], ["Se", 0.6587, 0.4397, 0.9967], ["Se", 0.6608, 0.4395, 0.1314], ["Mo", 0.9916, 0.2731, 0.0655], ["Se", 0.6602, 0.9417, 0.9983], ["Se", 0.6583, 0.9403, 0.1337], ["O", 0.578, 0.432, 0.7014], ["Al", 0.8677, 0.975, 0.2868], ["Ho", 0.515, 0.5888, 0.6841], ["O", 0.7583, 0.415, 0.4178], ["O", 0.9358, 0.4498, 0.5112], ["Ho", 0.8983, 0.8893, 0.421], ["Ho", 0.9474, 0.3292, 0.5852], ["Ho", 0.4828, 0.4597, 0.8351], ["O", 0.6232, 0.3856, 0.8162], ["O", 0.3338, 0.8543, 0.641], ["O", 0.7142, 0.1416, 0.4679], ["Ho", 0.9085, 0.2842, 0.763], ["O", 0.2398, 0.1481, 0.4713], ["O", 0.3069, 0.5792, 0.4837], ["O", 0.2984, 0.2706, 0.8548], ["Al", 0.3915, 0.9037, 0.3023], ["O", 0.2295, 0.2161, 0.5832], ["O", 0.0943, 0.497, 0.7431], ["Ho", 0.7985, 0.9423, 0.6438], ["O", 0.3765, 0.9511, 0.2375], ["O", 0.3075, 0.912, 0.4605], ["O", 0.189, 0.1526, 0.7609], ["O", 0.5493, 0.9114, 0.3137], ["Al", 0.3748, 0.9212, 0.5735], ["O", 0.4018, 0.0297, 0.3488], ["O", 0.9532, 0.3713, 0.6705], ["O", 0.5927, 0.8832, 0.6853], ["O", 0.4379, 0.4295, 0.4792], ["Al", 0.7534, 0.751, 0.5478], ["O", 0.2351, 0.0779, 0.2865], ["O", 0.7573, 0.9992, 0.3818], ["Al", 0.3248, 0.1455, 0.603], ["Ho", 0.4789, 0.9634, 0.8197], ["Al", 0.9632, 0.5213, 0.6986], ["Ho", 0.9729, 0.6677, 0.5016], ["O", 0.4919, 0.8404, 0.4635], ["O", 0.8259, 0.4359, 0.7515], ["Al", 0.611, 0.7566, 0.8197], ["Ho", 0.7052, 0.3174, 0.4948], ["O", 0.8704, 0.6266, 0.8262], ["O", 0.2852, 0.7431, 0.3263], ["O", 0.0931, 0.3144, 0.5264], ["O", 0.9435, 0.2993, 0.4048], ["Ho", 0.7643, 0.6081, 0.7416], ["Ho", 0.0897, 0.4444, 0.4639], ["O", 0.5887, 0.6252, 0.7735], ["Ho", 0.658, 0.4612, 0.615], ["O", 0.0243, 0.7795, 0.3012], ["O", 0.5028, 0.206, 0.4609], ["O", 0.1776, 0.8, 0.805], ["Al", 0.8326, 0.3444, 0.3725], ["O", 0.656, 0.1229, 0.778], ["O", 0.004, 0.0097, 0.6789], ["Al", 0.1647, 0.464, 0.6806], ["O", 0.7507, 0.9013, 0.802], ["O", 0.6951, 0.1914, 0.3533], ["Al", 0.417, 0.7972, 0.6856], ["O", 0.3795, 0.0077, 0.8862], ["Al", 0.8189, 0.5585, 0.3773], ["O", 0.502, 0.2872, 0.2819], ["O", 0.1358, 0.5396, 0.8692], ["O", 0.2937, 0.7579, 0.5494], ["Al", 0.2255, 0.9932, 0.4889], ["O", 0.9012, 0.056, 0.4704], ["O", 0.3109, 0.4625, 0.7938], ["O", 0.2879, 0.0089, 0.5584], ["O", 0.0236, 0.2158, 0.8053], ["Ho", 0.5098, 0.4763, 0.3142], ["O", 0.1051, 0.6882, 0.6787], ["Al", 0.177, 0.6862, 0.6099], ["O", 0.7411, 0.7206, 0.6706], ["O", 0.2687, 0.085, 0.6687], ["Ho", 0.5648, 0.2511, 0.7419], ["Ho", 0.8201, 0.7042, 0.2594], ["Ho", 0.251, 0.0683, 0.8398], ["O", 0.9058, 0.8808, 0.5787], ["Ho", 0.039, 0.0917, 0.5368], ["O", 0.5489, 0.0269, 0.5669], ["Al", 0.3777, 0.1623, 0.3249], ["Al", 0.3958, 0.2753, 0.4455], ["Al", 0.3084, 0.747, 0.4785], ["O", 0.9311, 0.5081, 0.3449], ["O", 0.6476, 0.8052, 0.5779], ["O", 0.6051, 0.6534, 0.8774], ["Al", 0.0157, 0.7786, 0.8107], ["O", 0.039, 0.932, 0.836], ["Al", 0.5568, 0.7592, 0.3149], ["O", 0.77, 0.6047, 0.5461], ["Ho", 0.5078, 0.0358, 0.4229], ["O", 0.7216, 0.7816, 0.4794], ["O", 0.8351, 0.0943, 0.714], ["Ho", 0.5103, 0.6451, 0.4531], ["O", 0.7202, 0.8106, 0.2907], ["O", 0.4892, 0.503, 0.605], ["Ho", 0.1078, 0.7057, 0.3617], ["O", 0.9795, 0.7974, 0.7403], ["O", 0.4377, 0.6238, 0.2722], ["O", 0.8545, 0.1014, 0.5795], ["O", 0.6136, 0.5508, 0.2345], ["O", 0.9541, 0.9259, 0.2406], ["O", 0.3811, 0.846, 0.7464], ["O", 0.0598, 0.7243, 0.5797], ["O", 0.5, 0.2406, 0.6032], ["Ho", 0.9606, 0.7786, 0.644], ["Ho", 0.9473, 0.0048, 0.772], ["Al", 0.6656, 0.0451, 0.7169], ["O", 0.8469, 0.5614, 0.6641], ["O", 0.3415, 0.6211, 0.69], ["Al", 0.1657, 0.1586, 0.6886], ["Ho", 0.2315, 0.8986, 0.7225], ["Al", 0.1982, 0.289, 0.8019], ["O", 0.8259, 0.0957, 0.275], ["O", 0.3997, 0.2908, 0.3728], ["O", 0.8741, 0.3639, 0.8488], ["O", 0.4672, 0.7702, 0.8322], ["Al", 0.6051, 0.1694, 0.6091], ["O", 0.138, 0.6554, 0.4481], ["Ho", 0.3133, 0.4248, 0.5523], ["Al", 0.7088, 0.0608, 0.3242], ["Al", 0.8396, 0.1324, 0.4268], ["O", 0.7433, 0.3132, 0.5832], ["Al", 0.8004, 0.4527, 0.8232], ["O", 0.1858, 0.3222, 0.6816], ["O", 0.9176, 0.7028, 0.4145], ["O", 0.3887, 0.0771, 0.7767], ["O", 0.7197, 0.572, 0.3297], ["O", 0.6131, 0.1405, 0.6772], ["O", 0.162, 0.5209, 0.6105], ["Ho", 0.6821, 0.9598, 0.5203], ["O", 0.0466, 0.9008, 0.4857], ["Ho", 0.2568, 0.6302, 0.7995], ["Al", 0.0747, 0.9508, 0.2918], ["O", 0.5292, 0.6483, 0.3695], ["O", 0.9769, 0.9806, 0.3415], ["H", 0.5207, 0.2702, 0.2458], ["H", 0.5618, 0.5814, 0.2142], ["H", 0.322, 0.9939, 0.2368], ["H", 0.3507, 0.6173, 0.277], ["H", 0.1596, 0.5041, 0.8998], ["H", 0.3447, 0.947, 0.9166], ["H", 0.9672, 0.4215, 0.8633], ["H", 0.5909, 0.6791, 0.9128]]}, "definitions": "The barrier for holes is the channel's valence edge less the insulator's, and that for electrons is the insulator's conduction edge less the channel's. By our own rule, the glass's valence edge passes over one filled level for every 20 anions, which in oxides usually puts it 0.2 to 0.7 eV under the highest, and with nitrogen can put it further. Its conduction edge passes over up to as many empty levels that are spread over fewer than ten atoms.", "run_times": ["r²SCAN and HSE06 on the channel in our DFT code, 2 runs (3 to 12 atoms): 10 to 58 s each on 16 vCPUs (AMD EPYC).", "melt, quench and vibrations of the glass with PET-MAD, 6 runs (110 atoms): 1,949 to 2,790 s each on 4 vCPUs (AMD EPYC).", "r²SCAN relaxation of the glass in our DFT code, 6 runs (110 atoms): 90 to 721 s each on 16 vCPUs (AMD EPYC, Intel Xeon).", "levels of the glass in our DFT code, once with HSE06 and twice with dielectric-dependent PBE0, 6 runs (110 atoms): 188 to 344 s each on 16 vCPUs (AMD EPYC).", "melt and quench of the film with PET-MAD, 16 runs (142 atoms): 1,710 to 2,737 s each on 4 vCPUs (AMD EPYC).", "relaxation of the sheet on the film with PET-MAD and D3, 16 runs (178 atoms): 414 to 959 s each on 4 vCPUs (AMD EPYC).", "r²SCAN+rVV10 relaxation of the stack in our DFT code, 16 runs (178 atoms): 90 to 227 s each on 16 vCPUs (AMD EPYC, Intel Xeon)."]}